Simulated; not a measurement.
{"formula": "GdFe4Al8", "space_group": "I4/mmm", "property": "electric field gradients and quadrupole couplings", "method": {"name": "r²SCAN", "program": "dft", "known_error": "In our tests on 74 crystals, none a known magnet or with a U, 83 quadrupole couplings lay typically 10% from the measured ones, but small ones can be far off, and in four salts with nearly degenerate d orbitals Fe's Mössbauer splittings were mostly 1.6 to 3 times too large."}, "notes": ["The gradients are for atoms at rest. Vzz is the tensor's principal value of largest size. A coupling is the size of eQVzz/h, for the isotope's tabulated quadrupole moment Q (Stone, IAEA, INDC(NDS)-0833, 2021). A site's number counts its element's sites in the structure's order.", "Spin–orbit coupling is left out, which can move the gradients at and beside Gd. In our tests it moved some heavy elements' by next to nothing, and Bi's in Bi₂Se₃ by over half.", "The gradient at Gd is less sure than the known error says: in our tests on three metals, Gd's was 0.4 to 1.6 times the measured one.", "The gradients are those of the magnetic state, whose order, uneven filling of the orbitals or slight distortion can give a site a gradient or an asymmetry that the structure's symmetry forbids. Where it makes a site's atoms differ, the largest is given. An NQR line leaves out the hyperfine field of that order, which would split it.", "The remaining notes are on the crystal's structure and ground state.", "r²SCAN can give a metal moments that are too large, or that the real one lacks, and can choose the wrong order."], "caution": "Some of these results are doubtful; see the notes after them.", "values": {"sites": {"Gd": {"Vzz_1e21_V_per_m2": 8.12, "asymmetry": 0.0, "isotope": "155Gd", "quadrupole_coupling_size_MHz": 249, "highest_NQR_line_MHz": 125}, "Fe": {"Vzz_1e21_V_per_m2": -2.19, "asymmetry": 0.24}, "Al1": {"Vzz_1e21_V_per_m2": -2.16, "asymmetry": 0.64, "Vzz_axis": "at right angles to c", "isotope": "27Al", "quadrupole_coupling_size_MHz": 7.65, "highest_NQR_line_MHz": 2.15}, "Al2": {"Vzz_1e21_V_per_m2": 2.89, "asymmetry": 0.82, "Vzz_axis": "at right angles to c", "isotope": "27Al", "quadrupole_coupling_size_MHz": 10.2, "highest_NQR_line_MHz": 2.79}}}, "structure": {"cell": {"a": 8.738, "c": 5.001}, "sites": [["Gd", "2a", 0, 0, 0], ["Fe", "8f", 0.25, 0.25, 0.25], ["Al", "8i", 0.3419, 0, 0], ["Al", "8j", 0.2779, 0.5, 0]], "relaxed_in": "r²SCAN", "starting_structure": "a calculated one from the Materials Project"}, "ground_state": {"method": "r²SCAN", "program": "dft", "energy_above_hull_meV_per_atom": 0, "magnetic_order": "ferrimagnetic"}, "notes_on_the_results": {"notes": ["By Löwdin's projections, Al1's p orbital along the axis of Vzz holds 0.87 electrons, and the two across it 0.71 each on average; Al2's p orbital along the axis of Vzz holds 0.68 electrons, and the two across it 0.84 each on average. These counts move charge from anions to cations, so they compare only between sites with like neighbours, and to about 0.03 electron. In our tests an imbalance of under 0.2 electron followed the gradient poorly.", "At Gd and Fe, a coarser mesh of k-points may change the gradient by up to a quarter, or by 0.04 × 10²¹ V/m² where it is small.", "Where the asymmetry is near 1, Vzz's sign and axis say little."]}, "run_times": {"this_property": ["r²SCAN single point with electric field gradients, 2 runs (13 atoms, spin-polarised): 16 s (500 k-points) and 35 s (1,215 k-points) on 16 vCPUs (AMD EPYC).", "r²SCAN single point (13 atoms, 500 k-points, spin-polarised): 21 s on 16 vCPUs (AMD EPYC).", "Together these used 19 vCPU-minutes."]}}